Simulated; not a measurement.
{"formula": "Sc2O3", "space_group": "Ia-3", "property": "a dopant's or impurity's charge states, levels and formation energy", "of": {"defect": "Ga on Sc's site", "site": ["Sc", "8a", 0, 0, 0]}, "series": ["Guests on Sc's site in Sc2O3 (Ia-3)", "Ga on Sc's site in different crystals"], "results": {"r²SCAN": {"method": {"name": "r²SCAN supercell at one k-point, searched from several starting structures in PBEsol, corrected for its size, and set against HSE06's band edges, with the energies of the states that are stable or nearly so from a larger supercell of 160 atoms", "program": "VASP 6.6.1 for the supercells and the alignment of the band edges, and our DFT code for the host's permittivities, gap in HSE06 and competing phases, with our own scripts for the search, the relaxations and the size correction", "known_error": "As it's run here, against 16 measured levels of s and p elements on a site (12 in Si or Ge), this method was 0.09 eV off on average, or 7% of the gap (34% at worst), where guessing mid-gap is 31% off. That passed our mark. It gave no value for 2 more. The tests of the method as it's run here weren't blind: the calculation, and our rules for which values count, were refined after results on those cases had been seen, though nothing was fitted to them. Formation energies were checked only for 8 interstitial 3d metals in Si, and were 0.43 eV (16%) from measured ones on average, and mostly too low.", "formation_energies": "They are VASP's, all raised by 0.08 eV, which is our DFT code's difference from it on single points at a charge of 0, each with its own elements. That is because VASP's PAW files here are lighter."}, "values": {"host_band_gap_in_HSE06_eV": 5.69, "stable_charges": [0, -2], "transition_levels": [{"charges": "0/-2", "above_valence_band_eV": 5.29, "below_conduction_band_eV": 0.4}], "formation_energy_with_fermi_level_at_valence_band_top_eV": {"0": 0.43, "-1": 6.34, "-2": 11.02}, "formation_energy_with_fermi_level_in_mid_gap_eV": 0.43, "growth_for_these_energies": {"favours_the_defect": "most", "chemical_potentials_from_elements_at_0_K_eV": {"Ga": -3.57, "Sc": -8.01}, "in_equilibrium_with": ["solid ScGaO₃ from the Materials Project"]}}, "bader_charges": {"method": "Bader's partition of r²SCAN's density in our DFT code, on VASP's structures and spins, in units of e. They are usually much smaller than formal charges.", "by_the_cell's_charge": {"0": {"guest": 2.0, "atom_that_it_replaces": 2.1, "nearest_neighbours": [{"element": "O", "count": 6, "mean_charge": -1.38, "in_the_perfect_crystal": -1.4}]}, "−2": {"guest": 0.78, "atom_that_it_replaces": 2.1, "nearest_neighbours": [{"element": "O", "count": 6, "mean_charge": -1.37, "in_the_perfect_crystal": -1.4}]}}}, "second_code": {"method": "Our DFT code repeated the stable states in r²SCAN as single points on VASP's structures and spins, with its own PAW files and its own energies of the elements. It then searched each for a lower electronic state, with the spin free and the atoms held. The structures, the band edges, any change in a larger supercell and any hydrogen-like estimate are taken from the first calculation, so those aren't checked. For a localised carrier only the closed shell at its structure was repeated, since its energy is taken from that.", "levels_above_valence_band": {"(0/−2)": {"VASP_eV": 5.29, "dft_eV": 5.24, "difference_as_percent_of_the_gap": -0.9}}, "formation_energy_from_the_elements_in_mid_gap": {"VASP_eV": 4.79, "dft_eV": 4.87, "difference_as_percent": 1.7}, "search_by_charge": {"0": "It found no state more than 0.05 eV lower.", "−2": "It found no state more than 0.05 eV lower."}}}, "HSE06": {"method": {"name": "HSE06 supercell at one k-point, with the atoms relaxed from where r²SCAN left them after a search in PBEsol, and corrected for its size, with r²SCAN's changes of energy in a larger supercell of 160 atoms", "program": "Our DFT code, after the semilocal runs in VASP 6.6.1, with our own scripts for the search, the relaxations and the size correction", "known_error": "As it's run here, against 18 measured levels of s and p elements on a site (13 in Si or Ge), this method was 0.08 eV off on average, or 9% of the gap (36% at worst), and mostly too high, where guessing mid-gap is 32% off. That passed our mark. The tests of the method as it's run here weren't blind: the calculation, and our rules for which values count, were refined after results on those cases had been seen, though nothing was fitted to them."}, "values": {"host_band_gap_eV": 5.71, "stable_charges": [0, -2], "further_charges_may_be_stable": true, "transition_levels": [{"charges": "0/-2", "above_valence_band_eV": 5.33, "below_conduction_band_eV": 0.38}]}}, "DD-RSH-CAM": {"method": {"name": "DD-RSH-CAM supercell at one k-point, with the atoms relaxed from where r²SCAN left them after a search in PBEsol, and corrected for its size, with r²SCAN's changes of energy in a larger supercell of 160 atoms", "program": "Our DFT code, after the semilocal runs in VASP 6.6.1, with our own scripts for the search, the relaxations and the size correction", "known_error": "As it's run here, against 16 measured levels of s and p elements on a site (13 in Si or Ge), this method was 0.10 eV off on average, or 10% of the gap (42% at worst), and mostly too high, where guessing mid-gap is 31% off. That passed our mark. It gave no value for 2 more. The tests of the method as it's run here weren't blind: the calculation, and our rules for which values count, were refined after results on those cases had been seen, though nothing was fitted to them."}, "values": {"host_band_gap_eV": 7.28, "stable_charges": null, "transition_levels": [{"charges": "+1/0", "above_valence_band_eV": null, "below_conduction_band_eV": null}, {"charges": "0/-2", "above_valence_band_eV": 6.32, "below_conduction_band_eV": 0.95}]}}}, "agreement": "The functionals r²SCAN and HSE06 agree that this defect can turn negative (an acceptor level), and that it is stable at a charge of 0 and −2. A level counts here however deep it is, and needn't dope the crystal. Further charges may be stable in HSE06. The defect has no settled list of charges in DD-RSH-CAM. The one level that can be compared is (0/−2): r²SCAN, HSE06 and DD-RSH-CAM put it 93%, 93% and 87% of the way up their gaps, and differ by 6% of the gap. Levels that aren't settled in DD-RSH-CAM are left out of this comparison, and may differ more. These results aren't independent: the hybrids start from r²SCAN's structures and spins, or from each other's, and try no other charge, and r²SCAN takes HSE06's band edges.", "formation_energy_from_the_elements_in_mid_gap": {"about": "The guest comes from its element at 0 K, and any atom that it replaces returns to its own, so no compound limits their chemical potentials. The Fermi level is in the middle of HSE06's gap, and each method has its own lowest charge there. The elements have r²SCAN's structures and magnetic orders in each method, but for weak moments and moves worth under 0.05 eV, and any change that r²SCAN found in a larger supercell is added in each. Unless it's noted otherwise, the r²SCAN and rev-vdW-DF2 values are VASP's, shifted by our DFT code's difference from it on single points in r²SCAN. The HSE06 value comes from the same code and supercells as its levels, with no dispersion forces. The rev-vdW-DF2 value comes from single points in VASP on r²SCAN's structures and spins, at each charge within 0.5 eV of the lowest in r²SCAN. HSE06's and rev-vdW-DF2's formation energies haven't been checked against measurements. HSE06's value rests on elemental Sc, and a hybrid is poorly suited to a metal with partly filled d bands.", "r²SCAN": {"program": "VASP, shifted towards our DFT code", "charge": 0, "energy_eV": 4.87}, "HSE06": {"program": "our DFT code", "charge": 0, "energy_eV": 4.95, "by_charge_with_fermi_level_at_valence_band_top_eV": {"0": 4.95, "−2": 15.61}}, "rev-vdW-DF2": {"program": "VASP, shifted towards our DFT code", "charge": 0, "energy_eV": 4.82}, "agreement": {"on_the_sign": "they agree", "spread_eV": 0.13, "spread_as_percent_of_the_mean_size": 3}}, "explaining_quantities": {"about": "These are for the first supercell, and the charges that came out stable, except those whose energy is only an estimate. Each functional relaxes from the last one's structure, and stops once it's predicted to gain under 8 meV more (16 in r²SCAN, after its first step), so distances may be a few hundredths of an Å off its own minimum, or still the last one's. One k-point can split bonds that should be equal, by as much as 6% for a soft centre in a narrow gap, and so a splitting of that size doesn't show a real distortion. A guest's move off its site may be false too. Orbitals are Kohn–Sham ones at the supercell's one k-point, which misses the band edges, and count from that functional's own valence-band top with no correction for the cell's charge, so they aren't transition levels. The nearest atoms needn't all be bonded.", "host_band_edges_on_r²SCAN's_structure_with_the_mean_potentials_aligned": {"r²SCAN": {"valence_band_top_eV": 0.0, "conduction_band_bottom_eV": 4.45}, "HSE06": {"valence_band_top_eV": -0.68, "conduction_band_bottom_eV": 5.02}}, "host_static_permittivity_in_r²SCAN_principal_values": [15.6, 15.6, 15.6], "r²SCAN": {"moments_and_shares": "within VASP's atomic spheres", "nearest_atoms_of_the_replaced_atom_Å": {"O": [2.12, 2.12, 2.12, 2.12, 2.12, 2.12]}, "by_charge": {"+1": {"is_settled": false, "nearest_atoms_Å": {"O": [1.98, 2.01, 2.01, 2.03, 2.03, 2.06]}, "guest_off_its_site_Å": 0.08, "largest_move_of_a_host_atom_Å": 0.24, "percent_of_the_trapped_carrier_on_the_guest": 0}, "0": {"nearest_atoms_Å": {"O": [2.03, 2.03, 2.03, 2.03, 2.03, 2.03]}, "guest_off_its_site_Å": 0.0, "largest_move_of_a_host_atom_Å": 0.1, "the_cell's_moment_μB": 0, "highest_filled_orbital": {"eV": -0.05, "percent_on_the_guest": 0}, "lowest_empty_orbital": {"eV": 4.63, "percent_on_the_guest": 5}}, "-2": {"nearest_atoms_Å": {"O": [2.34, 2.39, 2.4, 2.4, 2.41, 2.46]}, "guest_off_its_site_Å": 0.25, "largest_move_of_a_host_atom_Å": 0.44, "the_cell's_moment_μB": 0, "highest_filled_orbital": {"eV": 3.01, "percent_on_the_guest": 48}, "lowest_empty_orbital": {"eV": 4.72, "percent_on_the_guest": 0}}}}, "HSE06": {"moments_and_shares": "Hirshfeld's and Voronoi's, in our DFT code", "nearest_atoms_of_the_replaced_atom_Å": {"O": [2.12, 2.12, 2.12, 2.12, 2.12, 2.12]}, "by_charge": {"+2": {"is_settled": false, "nearest_atoms_Å": {"O": [1.87, 1.87, 1.91, 2.04, 2.11, 2.32]}, "guest_off_its_site_Å": 0.32, "largest_move_of_a_host_atom_Å": 1.45, "the_cell's_moment_μB": 0, "highest_filled_orbital": {"eV": -0.08, "percent_on_the_guest": 0}, "lowest_empty_orbital": {"eV": 5.05, "percent_on_the_guest": 1}}, "0": {"nearest_atoms_Å": {"O": [2.04, 2.04, 2.04, 2.04, 2.04, 2.04]}, "guest_off_its_site_Å": 0.0, "largest_move_of_a_host_atom_Å": 0.09, "the_cell's_moment_μB": 0, "highest_filled_orbital": {"eV": -0.06, "percent_on_the_guest": 0}, "lowest_empty_orbital": {"eV": 5.9, "percent_on_the_guest": 5}}, "-2": {"nearest_atoms_Å": {"O": [2.37, 2.41, 2.42, 2.42, 2.43, 2.48]}, "guest_off_its_site_Å": 0.26, "largest_move_of_a_host_atom_Å": 0.46, "the_cell's_moment_μB": 0, "highest_filled_orbital": {"eV": 3.26, "percent_on_the_guest": 44}, "lowest_empty_orbital": {"eV": 5.98, "percent_on_the_guest": 1}}}}, "DD-RSH-CAM": {"moments_and_shares": "Hirshfeld's and Voronoi's, in our DFT code", "nearest_atoms_of_the_replaced_atom_Å": {"O": [2.12, 2.12, 2.12, 2.12, 2.12, 2.12]}, "by_charge": {"+2": {"is_settled": false, "nearest_atoms_Å": {"O": [1.86, 1.86, 1.9, 2.04, 2.1, 2.32]}, "guest_off_its_site_Å": 0.31, "largest_move_of_a_host_atom_Å": 1.47, "the_cell's_moment_μB": 0, "highest_filled_orbital": {"eV": -0.07, "percent_on_the_guest": 0}, "lowest_empty_orbital": {"eV": 6.48, "percent_on_the_guest": 1}}, "+1": {"is_settled": false, "nearest_atoms_Å": {"O": [1.95, 2.01, 2.01, 2.03, 2.03, 2.12]}, "guest_off_its_site_Å": 0.12, "largest_move_of_a_host_atom_Å": 0.28, "the_cell's_moment_μB": 1, "moment_on_the_guest_μB": 0.0, "highest_filled_orbital": {"eV": -0.08, "percent_on_the_guest": 0}, "lowest_empty_orbital": {"eV": 3.56, "percent_on_the_guest": 0}}, "0": {"is_settled": false, "nearest_atoms_Å": {"O": [2.03, 2.03, 2.03, 2.04, 2.04, 2.04]}, "guest_off_its_site_Å": 0.0, "largest_move_of_a_host_atom_Å": 0.09, "the_cell's_moment_μB": 0, "highest_filled_orbital": {"eV": -0.06, "percent_on_the_guest": 0}, "lowest_empty_orbital": {"eV": 7.36, "percent_on_the_guest": 8}}, "-2": {"is_settled": false, "nearest_atoms_Å": {"O": [2.37, 2.42, 2.43, 2.43, 2.44, 2.49]}, "guest_off_its_site_Å": 0.26, "largest_move_of_a_host_atom_Å": 0.47, "the_cell's_moment_μB": 0, "highest_filled_orbital": {"eV": 3.73, "percent_on_the_guest": 46}, "lowest_empty_orbital": {"eV": 7.53, "percent_on_the_guest": 2}}}}}, "structure": {"host": {"relaxed_in": "r²SCAN", "relaxed_by": "our DFT code", "cell": {"a": 9.834}, "sites": [["Sc", "8a", 0, 0, 0], ["Sc", "24d", 0.2859, 0, 0.25], ["O", "48e", 0.0955, 0.1415, 0.6312]], "starting_structure": "a measured one from the Crystallography Open Database"}, "defect_in_r²SCAN": {"supercell_vectors_Å": [[0.0, 0.0, -9.834], [0.0, 9.834, 0.0], [9.834, 0.0, 0.0]], "the_16_nearest_atoms_from_the_guest_by_charge_Å": {"+1, not settled": [["O", -0.84, 1.32, 1.21], ["O", -1.31, -1.28, 0.83], ["O", 1.38, 1.13, -0.94], ["O", -1.23, 0.84, -1.39], ["O", 1.3, -0.9, 1.28], ["O", 0.77, -1.46, -1.24], ["Sc", -2.05, -0.04, 2.39], ["Sc", -2.41, 2.06, -0.05], ["Sc", 0.05, -2.47, 2.03], ["Sc", 0.02, 2.39, -2.15], ["Sc", 2.53, -2.15, -0.01], ["Sc", 2.19, 0.02, -2.56], ["Sc", 0.05, 2.42, 2.74], ["Sc", -2.41, -2.81, -0.05], ["Sc", 2.5, 2.74, -0.04], ["Sc", 2.83, -0.03, 2.4]], "0": [["O", 0.87, -1.34, -1.26], ["O", 1.26, -0.86, 1.34], ["O", -1.26, 0.87, -1.34], ["O", -1.34, -1.26, 0.87], ["O", 1.34, 1.26, -0.87], ["O", -0.87, 1.34, 1.26], ["Sc", 2.08, 0.02, -2.44], ["Sc", 2.44, -2.08, -0.01], ["Sc", 0.01, -2.43, 2.08], ["Sc", -2.08, -0.01, 2.43], ["Sc", -2.44, 2.08, 0.02], ["Sc", -0.02, 2.44, -2.08], ["Sc", 2.79, 0.02, 2.45], ["Sc", -2.45, -2.79, -0.01], ["Sc", -0.01, -2.44, -2.8], ["Sc", -2.8, -0.01, -2.45]], "-2": [["O", -0.9, 1.61, 1.45], ["O", -1.48, -1.3, 1.35], ["O", 1.5, -0.94, 1.62], ["O", -1.28, 1.36, -1.51], ["O", 1.66, 1.47, -0.95], ["O", 1.41, -1.53, -1.32], ["Sc", -2.29, 2.27, 0.09], ["Sc", 0.13, -2.31, 2.26], ["Sc", 2.29, 0.1, -2.32], ["Sc", -1.98, 0.17, 2.61], ["Sc", 0.2, 2.61, -2.01], ["Sc", 2.64, -2.0, 0.17], ["Sc", -2.3, -2.68, 0.16], ["Sc", -2.65, 0.17, -2.33], ["Sc", 0.19, -2.33, -2.68], ["O", -3.32, -1.15, -0.81]]}}}, "notes": {"on all the methods": ["Charges from +2 to −2 were calculated, in a supercell of 80 atoms whose images lie 9.8 Å apart. There, at one mean-value k-point, away from Γ, VASP relaxed 71 defect structures with PBEsol, and then, with r²SCAN, the best at each charge that the defect held. A relaxation stops, often at its first step in the second functional, once it is predicted to gain under 4 meV more in the first or 8 meV in the second (16 after its first step), and that gain is counted. One that runs out of steps may have up to 50 meV left. The size correction (after Kumagai and Oba) uses a static permittivity of 15.6. Of the structures in PBEsol, 20 began from random distortions on the reported site, at charges of +2, 0 and −2, and twelve of these came to no usable end. Where PBEsol left other forms near the best there, the lowest few were relaxed in r²SCAN too. Last, three in PBEsol began from the best structure of a nearby charge. That stage found no clearly lower state that is counted. Each of two sites of Sc had its own search through the charges. The numbers here are for the site Sc1, on which the defect costs least in r²SCAN, to within 0.1 eV, in mid-gap.", "The levels on the other site are only for information, and are from r²SCAN's energies in the first supercell, counted from HSE06's valence-band top. On Sc2 it costs 0.13 eV more in mid-gap, and has (+2/+1) unsettled at 0.25 eV; (+1/0) at 0.87 eV; (0/−2) unsettled at 5.23 eV. So a lower state on another site may have been missed.", "An electron that might trap itself beside it wasn't sought.", "Only the nearest neighbours are listed, so longer bonds may be left out.", "An element's sites are numbered in the order in which the structure lists them.", "Every value leaves out spin–orbit coupling, which in r²SCAN hardly changes the host's gap.", "The host was relaxed with its symmetry kept. On a coarser k-mesh that both codes took, VASP's gap with the supercell's PAW files differs from our DFT code's in HSE06 by −0.010 eV (−0.2%), and in DD-RSH-CAM by +0.015 eV (+0.2%).", "DD-RSH-CAM's share of exact exchange comes from the electronic permittivity in r²SCAN, and wasn't made self-consistent. Fitted to the screening in the random-phase approximation on r²SCAN's bands, its inverse range is 1.45 Å⁻¹.", "The search can still miss a lower structure. In 91 settled defects of a random sample, twelve further random starting structures at each charge that they held lowered the least energy at some Fermi level by over 0.1 eV in 11, in r²SCAN's first supercell. The median of those falls was 0.4 eV (17% of the gap), and the largest 1.9 eV. Counting unstable charges too, 27 of 424 states fell by over 0.1 eV. This record's values include no such further random structures.", "To scale any error here, 0.1 eV is 1.8% of this crystal's gap in HSE06. The tests and other runs of ours that the methods' notes cite mostly used earlier builds of the programs."], "on r²SCAN": ["Aligned by the mean electrostatic potential, HSE06's valence-band top lies 0.68 eV below r²SCAN's, and its conduction-band bottom 0.57 eV above r²SCAN's, whose gap is 4.45 eV with the supercell's settings. Unless it is said below, a deep level stays put while those edges move, so its depth changes by that edge's shift.", "With r²SCAN, VASP also relaxed the states that are stable or nearly so in a larger supercell, of 160 atoms whose images lie 13.9 Å apart, and corrected them likewise. That changed their energies by −0.05 eV at +2, −0.01 eV at +1 with the hole trapped, 0.00 eV at 0, −0.05 eV at −1 and −0.05 eV at −2. The results include those changes, while the structures and the relaxation that follows a capture are the first cell's. Any other charge takes the change of the nearest one that was repeated without a trapped carrier. Counting from the valence-band top, the first cell alone gave (+1/0) at 0.55 eV; (0/−2) at 5.32 eV. Not all of that is settled.", "The level (0/−2) takes more than one electron at once (negative U), and there the charge −1 lies 0.61 eV higher.", "At a charge of 0, it has 6 O at 2.03 Å, where Sc had 6 O at 2.12 Å. At a charge of −2, it has 6 O at 2.34 to 2.46 Å, where Sc had 6 O at 2.12 Å. At a charge of +1 the defect has the localised hole. 60% of its orbital is on one O, with 20% in all on two more O nearby. The first O's bond to Ga, of 2.03 Å, lengthens by 0.04 Å, and its 3 bonds to Sc, of 2.09 to 2.17 Å, lengthen by between 0.06 and 0.27 Å. The O moves 0.20 Å relative to those neighbours.", "At a charge of +2 it or the atoms near it can rearrange, but the best such structure that was found misses being stable by 0.20 eV where it comes nearest: it has 6 O at 1.87 to 2.29 Å, where Sc had 6 O at 2.12 Å, and lies 0.3 Å off the site, and one O atom has moved 1.4 Å off its site, and two O have formed a bond of 1.53 Å.", "The following capture's numbers are only for information, and aren't settled, since the energy of one of its two charges isn't. At a charge of +1 the defect can capture an electron from the conduction-band bottom, which frees 5.13 eV. The atoms then move, by 1.8 amu^½ Å in mass-weighted distance, and give 1.09 eV to phonons, so the emission peaks at 4.04 eV. Of that relaxation, 0.30 eV is the correction for the cell's size, mostly for the ions' polarisation beyond it. The motion and its forces are only those within the cell. By the forces that set off that motion, the phonons' mean energy is 57 meV, and so the Huang–Rhys factor is 19. That makes the band 0.59 eV wide at half its height in the cold, and 0.66 eV at 300 K. The two states' parabolas cross 3.7 eV up, which is the classical barrier to capture without light. Any error in HSE06's gap passes into these energies.", "A hole traps itself beside it by 0.56 eV, and in the perfect crystal by 0.43 eV, so the defect hardly binds it, and the energy and levels at a charge of +1 aren't counted.", "These numbers aren't settled, and are only for information. With the Fermi level at the valence-band top, the formation energy came out at 0.07 eV at a charge of +2 and −0.13 eV at +1. A localised carrier's energy is from an orbital of the distorted cell without it, and moves with its band edge from r²SCAN to HSE06. Counted from the valence-band top, the runs put the level (+1/0) at 0.56 eV.", "O₂ is taken as no richer than at 1000 K and 1 bar, and all else is at 0 K. With the Fermi level less than 0.18 eV below the conduction-band bottom its energy is below zero, so it would form until it had pushed the Fermi level back.", "The level (0/−2) lies inside r²SCAN's own conduction band, and would leave the gap if it moved with that edge to HSE06's. HSE06 often makes so wide a gap too narrow, by a few tenths of an eV or, in the widest, by over 2 eV, so levels may lie further from one edge or both than is given, and one just inside the true gap may be missed. The edges' error also passes into the formation energies of charged states, and of those with a shallow or localised carrier.", "The chemical potentials rest on energies at 0 K in r²SCAN, by our DFT code, of the elements, the host and any competing phases, each relaxed within its symmetry and searched for lower magnetic states in small cells. Those phases were picked from lists of known and predicted crystals by earlier calculations and learned potentials' estimates, so one may have been missed. Unmeasured cells that seem to be only the host with a little of the guest weren't counted.", "The formation energy depends only on the difference between the two chemical potentials, and other pairs may give the same.", "The potentials depend on a compound of which our lists have no measured structure. If it isn't really so stable, the defect would usually cost less."], "on HSE06": ["Our DFT code then relaxed the perfect cell and five of the defect's structures in HSE06, on the same lattice. The perfect cell's atoms moved by up to 0.01 Å, which gained 0.02 eV, and the defect's structures were given the same moves beforehand. The valence-band top and the gap of 5.71 eV are HSE06's by our DFT code for the crystal's own cell, whose atoms were relaxed likewise, but on a k-mesh and with its symmetry kept. That widened the gap by 0.02 eV.", "The study in r²SCAN has these doubts. A hole traps itself beside it by 0.56 eV, and in the perfect crystal by 0.43 eV, so the defect hardly binds it, and the energy and levels at a charge of +1 aren't counted. The hybrid started only from its structures, so a level beside a charge of +1 isn't settled here either.", "At a charge of +2, some of the holes are in a bond between the host's own O atoms. In HSE06 the lowest such bond that we found in the perfect crystal, calculated likewise, has its own level (+2/0) 0.59 eV above the valence-band top. The defect's state in HSE06 lies 0.35 eV higher than it would with such holes in such bonds far away, so they are taken as the host's, and that method counts no charge from +2 up. Whether a charge more positive than 0 is stable isn't known.", "At each structure's end our DFT code searched for a lower electronic state, with the net spin free. The atoms were held in that search, so it can miss a state that is lower only once they have moved. For the states that count it found none more than 0.03 eV lower.", "With r²SCAN, VASP also relaxed the states that are stable or nearly so in a larger supercell, of 160 atoms whose images lie 13.9 Å apart, and corrected them likewise. That changed their energies by −0.05 eV at +2, −0.01 eV at +1, 0.00 eV at 0, −0.05 eV at −1 and −0.05 eV at −2. HSE06 wasn't run in that cell, and its energies at those charges are given the same changes. Any other charge takes the change of the nearest one that was repeated without a trapped carrier. Where its own hole is spread and not trapped, that state takes the change of the one without it.", "As the Fermi level rises through the gap, the defect's charge seems to go from +2 to 0, then −2. (+2/0) isn't settled, and came out 0.41 eV above the valence-band top and 5.30 eV below the conduction-band bottom. It takes more than one electron at once, but there the charge +1 lies 0.09 eV higher, so near that a negative U isn't shown. (0/−2) lies 5.33 eV above the valence-band top and 0.38 eV below the conduction-band bottom. It takes more than one electron at once (negative U), and there the charge −1 lies 0.41 eV higher.", "Counting from the valence-band top, the study from r²SCAN's energies, in HSE06's gap of 5.69 eV on r²SCAN's structure, has (+1/0) at 0.56 eV; (0/−2) at 5.29 eV. That study's energy at a charge of +1 isn't plain r²SCAN's, whose self-interaction tends to spread a carrier. The trapped hole's energy is taken from its orbital, as calculated in the same structure without that carrier. Not all of that study's levels are settled.", "At a charge of 0, it has 6 O at 2.04 Å, where Sc had 6 O at 2.12 Å. At a charge of +2, it has 5 O at 1.87 to 2.11 Å, where Sc had 6 O at 2.12 Å (of which 1 O is now 2.32 Å away), and lies 0.3 Å off the site, and one O atom has moved 1.5 Å off its site, and two O have formed a bond of 1.48 Å. At a charge of −2, it has 6 O at 2.37 to 2.48 Å, where Sc had 6 O at 2.12 Å, and lies 0.3 Å off the site.", "The defect's own relaxation in HSE06 gained 0.07 eV at +2, 0.02 eV at +1, 0.01 eV at 0, 0.01 eV at −1 and 0.02 eV at −2. With self-interaction taken out, the study in r²SCAN traps a hole 0.56 eV from the valence-band top, at a charge of +1. Methods can differ by half an eV or more on such a carrier, even on one structure.", "The following capture's numbers are only for information, and aren't settled, since one of its two states isn't counted as stable. At a charge of −2 the defect can capture a hole from the valence-band top, which frees 4.92 eV. The atoms then move, by 4.9 amu^½ Å in mass-weighted distance, and give 1.67 eV to phonons, so the emission peaks at 3.25 eV. Of that relaxation, 0.36 eV is the correction for the cell's size, mostly for the ions' polarisation beyond it. The motion and its forces are only those within the cell. By the forces that set off that motion, the phonons' mean energy is 48 meV, and so the Huang–Rhys factor is 35. That makes the band 0.66 eV wide at half its height in the cold, and 0.78 eV at 300 K. The two states' parabolas cross 1.6 eV up, which is the classical barrier to capture without light. Any error in HSE06's gap passes into these energies. This capture is at the level (−1/−2), 4.92 eV above the valence-band top and 0.79 eV below the conduction-band bottom. That isn't among the levels above, since the state at a charge of −1 misses being stable by 0.41 eV where it comes nearest. In that state, with one unpaired electron and 39% of the atoms' spin on one Ga and six Sc, it has 6 O at 2.06 Å, where Sc had 6 O at 2.12 Å.", "HSE06 often makes so wide a gap too narrow, by a few tenths of an eV or, in the widest, by over 2 eV, so levels may lie further from one edge or both than is given, and one just inside the true gap may be missed.", "This Ga has no valence electron left to give once the defect's charge is 0, so at +2 the further holes are on the host's atoms."], "on DD-RSH-CAM": ["Our DFT code then relaxed the perfect cell and five of the defect's structures in DD-RSH-CAM, on the same lattice. The perfect cell's atoms moved by up to 0.02 Å, which gained 0.06 eV, and the defect's structures were given the same moves beforehand. The valence-band top and the gap of 7.28 eV are DD-RSH-CAM's by our DFT code for the crystal's own cell, whose atoms were relaxed likewise, but on a k-mesh and with its symmetry kept. That widened the gap by 0.05 eV. DD-RSH-CAM's share of exact exchange falls from 100% at short range to 24% at long range, which is the inverse of the crystal's electronic permittivity, and is half way between at 0.3 Å.", "The study in r²SCAN has these doubts. A hole traps itself beside it by 0.56 eV, and in the perfect crystal by 0.43 eV, so the defect hardly binds it, and the energy and levels at a charge of +1 aren't counted. The hybrid started only from its structures, so a level beside a charge of +1 isn't settled here either.", "At a charge of +2, some of the holes are in a bond between the host's own O atoms. In DD-RSH-CAM the lowest such bond that we found in the perfect crystal, calculated likewise, has its own level (+2/0) 1.42 eV above the valence-band top. The defect's state in DD-RSH-CAM lies 0.28 eV higher than it would with such holes in such bonds far away, so they are taken as the host's, and that method counts no charge from +2 up. Whether a charge more positive than +1 is stable isn't known.", "At each structure's end our DFT code searched for a lower electronic state, with the net spin free. The atoms were held in that search, so it can miss a state that is lower only once they have moved. For the states that count it found none more than 0.03 eV lower.", "With r²SCAN, VASP also relaxed the states that are stable or nearly so in a larger supercell, of 160 atoms whose images lie 13.9 Å apart, and corrected them likewise. That changed their energies by −0.05 eV at +2, −0.01 eV at +1, 0.00 eV at 0, −0.05 eV at −1 and −0.05 eV at −2. DD-RSH-CAM wasn't run in that cell, and its energies at those charges are given the same changes. Any other charge takes the change of the nearest one that was repeated without a trapped carrier. Where its own hole is spread and not trapped, that state takes the change of the one without it.", "As the Fermi level rises through the gap, the defect's charge seems to go from +2 to +1, then 0, then −2. (+2/+1) isn't settled, and came out 1.24 eV above the valence-band top and 6.04 eV below the conduction-band bottom. (+1/0) isn't settled, and came out 1.31 eV above the valence-band top and 5.96 eV below the conduction-band bottom. (0/−2) lies 6.32 eV above the valence-band top and 0.95 eV below the conduction-band bottom. It takes more than one electron at once (negative U), and there the charge −1 lies 0.52 eV higher.", "Counting from the valence-band top, the study from r²SCAN's energies, in HSE06's gap of 5.7 eV, has (+1/0) at 0.56 eV; (0/−2) at 5.29 eV. That puts (+1/0) 5.13 eV and (0/−2) 0.40 eV below HSE06's conduction-band bottom. That study's energy at a charge of +1 isn't plain r²SCAN's, whose self-interaction tends to spread a carrier. The trapped hole's energy is taken from its orbital, as calculated in the same structure without that carrier. Not all of that study's levels are settled.", "At a charge of 0, it has 6 O at 2.04 Å, where Sc had 6 O at 2.12 Å. At a charge of +1, with one unpaired electron and 81% of the atoms' spin on one O, it has 6 O at 1.95 to 2.12 Å, where Sc had 6 O at 2.12 Å. At a charge of +2, it has 5 O at 1.86 to 2.10 Å, where Sc had 6 O at 2.12 Å (of which 1 O is now 2.32 Å away), and lies 0.3 Å off the site, and one O atom has moved 1.5 Å off its site, and two O have formed a bond of 1.45 Å. At a charge of −2, it has 6 O at 2.37 to 2.49 Å, where Sc had 6 O at 2.12 Å, and lies 0.3 Å off the site.", "The defect's own relaxation in DD-RSH-CAM gained 0.12 eV at +2, 0.09 eV at +1, 0.01 eV at 0, 0.01 eV at −1 and 0.04 eV at −2. With self-interaction taken out, the study in r²SCAN traps a hole 0.56 eV from the valence-band top, at a charge of +1. Methods can differ by half an eV or more on such a carrier, even on one structure.", "The following capture's numbers are only for information, and aren't settled, since its level isn't. At a charge of +1 the defect can capture an electron from the conduction-band bottom, which frees 5.96 eV. The atoms then move, by 2.3 amu^½ Å in mass-weighted distance, and give 1.56 eV to phonons, so the emission peaks at 4.41 eV. Of that relaxation, 0.34 eV is the correction for the cell's size, mostly for the ions' polarisation beyond it. The motion and its forces are only those within the cell. By the forces that set off that motion, the phonons' mean energy is 57 meV, and so the Huang–Rhys factor is 28. That makes the band 0.70 eV wide at half its height in the cold, and 0.78 eV at 300 K. The two states' parabolas cross 3.1 eV up, which is the classical barrier to capture without light. Any error in DD-RSH-CAM's gap passes into these energies.", "In our tests on oxides of Zn, Cd or main-group metals, DD-RSH-CAM's gap was usually wider than the measured one, in nine of them by 0.7 eV on average. So this gap may be too wide, and levels may lie nearer one edge or both than is given.", "The search can miss holes that are trapped on separate anions, and the hybrid was given a further start for them only where its notes say so, on one choice of atoms. So a state with several holes may lie lower than any here, by some tenths of an eV or more, which would move or add levels on the valence band's side.", "This Ga has no valence electron left to give once the defect's charge is 0, so at +2 the further holes are on the host's atoms."]}, "run_times": ["HSE06 single point, with a search for lower states, in our DFT code, 2 runs (80 atoms): 520 to 746 s each on 8 vCPUs (AMD EPYC, Intel Xeon).", "HSE06 relaxation, with a search for lower states, in our DFT code, 6 runs (80 atoms): 392 to 1,329 s each on 8 vCPUs (AMD EPYC, Intel Xeon).", "HSE06 band edges of the host in our DFT code (40 atoms): 44 s on 16 vCPUs (AMD EPYC).", "HSE06 relaxation of the host's own cell in our DFT code (40 atoms): 368 s on 8 vCPUs (Intel Xeon).", "HSE06 band edges of the host in our DFT code (40 atoms): 79 s on 8 vCPUs (AMD EPYC).", "DD-RSH-CAM single point, with a search for lower states, in our DFT code, 2 runs (80 atoms): 551 to 839 s each on 8 vCPUs (AMD EPYC, Intel Xeon).", "DD-RSH-CAM relaxation, with a search for lower states, in our DFT code, 6 runs (80 atoms): 539 to 2,893 s each on 8 vCPUs (AMD EPYC, Intel Xeon).", "DD-RSH-CAM band edges of the host in our DFT code, 2 runs (40 atoms): 67 to 193 s each on 16 vCPUs (AMD EPYC, Intel Xeon).", "DD-RSH-CAM relaxation of the host's own cell in our DFT code (40 atoms): 847 s on 8 vCPUs (Intel Xeon).", "HSE06 single point of a reference in our DFT code, 2 runs (2 to 4 atoms): 34 to 37 s each on 8 vCPUs (AMD EPYC).", "r²SCAN single point, with a search for lower states, in our DFT code, 4 runs (80 atoms): 65 to 101 s each on 8 vCPUs (AMD EPYC, Intel Xeon).", "r²SCAN single point of a reference in our DFT code, 2 runs (2 to 4 atoms): 4 to 11 s each on 8 vCPUs (AMD EPYC)."]}